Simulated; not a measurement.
{"formula": "La3CuSnSe7", "space_group": "P6_3", "property": "surface energy and band edges", "of": {"face": "(1 0 -1 0)", "termination": "Se, with Se at 0.51 Å and La at 1.19 Å beneath it as cut"}, "method": {"name": "r²SCAN+rVV10 on a slab, with HSE06 for the band edges that are marked so", "program": "dft", "known_error": "In our tests on ten faces, ionisation energies were on average 0.4 eV off in HSE06 and 0.8 in r²SCAN, and up to 1.1 and 1.7 too low (MgO), and seven faces' affinities 0.3 and 0.4 eV off on average, and up to 0.9 and 1.2; the surface energy is untested."}, "notes": ["The cut breaks 11.8 La–Se (3.07 to 3.26 Å) bonds per nm², for the two new faces together.", "The slab is bare and stoichiometric. A learned potential (PET-OMat) chose its cut and starting positions, from which r²SCAN+rVV10 relaxed it, with its middle held. A reconstruction may have been missed.", "The values leave out spin–orbit coupling.", "The remaining notes are on the crystal's structure and ground state.", "r²SCAN+rVV10 puts Cu's and Ag's filled d levels too high, so such a compound's gap is typically 0.6 to 1.1 eV too narrow, and can close."], "values": {"surface_energy_J_per_m2": 0.68, "ionisation_energy_eV": 5.55, "electron_affinity_eV": 3.97, "ionisation_energy_hse06_eV": 5.88, "electron_affinity_hse06_eV": 3.7, "gap_at_face_eV": 1.58, "tensile_surface_stress_averaged_over_directions_N_per_m": 1.1, "outer_atoms_move_out_from_slab_middle_A": {"Se": -0.08}}, "structure": {"cell": {"a": 10.719, "c": 6.313}, "sites": [["La", "6c", 0.1372, 0.3561, 0], ["Cu", "2a", 0, 0, 0.4624], ["Sn", "2b", "1/3", "2/3", 0.5805], ["Se", "2b", "1/3", "2/3", 0.1865], ["Se", "6c", 0.0858, 0.5702, 0.7452], ["Se", "6c", 0.099, 0.2532, 0.475]], "relaxed_in": "r²SCAN+rVV10", "starting_structure": "a calculated one from the Materials Project", "slab": {"atoms": 72, "thickness_A": 27.8, "surface_cell": {"a": 6.31, "b": 10.72, "gamma": 90.0}}}, "ground_state": {"method": "r²SCAN+rVV10", "program": "dft", "energy_above_hull_meV_per_atom": 0, "magnetic_order": "none"}, "notes_on_the_results": {"notes": ["Another cut of this face gives 0.76 J/m²."]}, "run_times": {"this_property": ["The learned potential PET-OMat, first guess at the structure, which DFT may not use (24 atoms): 9 s on 4 vCPUs (AMD EPYC).", "The learned potential PET-OMat, screening and relaxations of candidate slabs, 4 runs (at most 128 atoms): from 1.7 min (1 face) to 11 min (14 faces) on 16 vCPUs, summing to 16 min.", "r²SCAN+rVV10 relaxation in a fixed cell, 11 runs (cell with vacuum): from 39 s (48 atoms, 4 k-points, 5 steps) to 13 min (144 atoms, 6 k-points, 8 steps) on 16 vCPUs (AMD EPYC), summing to 39 min.", "r²SCAN+rVV10 single point, 31 runs: from 20 s (48 atoms, 4 k-points, cell with vacuum) to 6.2 min (72 atoms, 30 k-points, cell with vacuum) on 16 vCPUs (AMD EPYC), summing to 68 min.", "r²SCAN+rVV10 single point, 3 runs (24 atoms): from 23 s (16 k-points) to 50 s (20 k-points) on 4 vCPUs (AMD EPYC), summing to 1.9 min.", "r²SCAN+rVV10 single point, 3 runs (144 atoms, 18 k-points, cell with vacuum): 6.4 to 16 min each on 32 vCPUs, summing to 35 min.", "r²SCAN+rVV10 single point with band energies, 4 runs (cell with vacuum): from 2.4 min (72 atoms, 8 k-points, bands at 14 k-points) to 14 min (144 atoms, 6 k-points, bands at 10 k-points) on 16 vCPUs (AMD EPYC), summing to 32 min.", "r²SCAN+rVV10 single point with band energies, 2 runs (24 atoms, bands at 1 k-point): 24 s (16 k-points) and 41 s (36 k-points) on 4 vCPUs (AMD EPYC).", "HSE06 single point with band energies (24 atoms, 36 k-points, bands at 3 k-points): 91 s on 32 vCPUs (AMD EPYC).", "HSE06 single point, 4 runs (cell with vacuum): from 2.1 min (48 atoms, 4 k-points) to 8.4 min (96 atoms, 2 k-points) on 16 vCPUs (AMD EPYC), summing to 16 min.", "Together these used 65 vCPU-hours.", "These runs were for 8 cuts of its faces together."]}}